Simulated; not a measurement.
{"formula": "Y5Si3N9", "space_group": "Cmce", "property": "band gap under pressure", "method": {"name": "r²SCAN, from cells of slightly less and more volume with the shape and atoms relaxed, at 0 K", "program": "dft", "known_error": "In our tests of r²SCAN on nine mostly stiff crystals without moments, the gap's dE/d ln V was on average 1.0 eV from the measured one and its dE/dP 7 meV per GPa, though a soft crystal's error per GPa can be many times that."}, "notes": ["The remaining notes are on the crystal's structure and ground state.", "The gap in r²SCAN is typically 20 to 30% too narrow, by our tests."], "caution": "Some of these results are doubtful; see the notes after them.", "values": {"gap_slope_with_pressure_meV_per_GPa": -5.2, "gap_slope_with_log_volume_eV": 0.79, "least_direct_gap_slope_with_log_volume_eV": 0.97, "hydrostatic_bulk_modulus_GPa": 151}, "structure": {"cell": {"a": 10.281, "b": 10.913, "c": 15.314}, "sites": [["Y", "8d", 0.2053, 0, 0], ["Y", "8f", 0, 0.004, 0.1692], ["Y", "8f", 0, 0.01, 0.6093], ["Y", "16g", 0.2073, 0.2368, 0.3694], ["Si", "8e", 0.25, 0.4626, 0.25], ["Si", "8f", 0, 0.2374, 0.7243], ["Si", "8f", 0, 0.2433, 0.5156], ["N", "8f", 0, 0.1337, 0.9443], ["N", "8f", 0, 0.1481, 0.2997], ["N", "8f", 0, 0.2062, 0.1211], ["N", "16g", 0.1264, 0.1403, 0.738], ["N", "16g", 0.1346, 0.1451, 0.5026], ["N", "16g", 0.2307, 0.0364, 0.1519]], "relaxed_in": "r²SCAN", "starting_structure": "a calculated one from the Materials Project"}, "ground_state": {"method": "r²SCAN", "program": "dft", "energy_above_hull_meV_per_atom": 75, "band_gap_eV": 2.35, "magnetic_order": "none"}, "notes_on_the_results": {"notes": ["With 2% less and more volume (steps of 0.02 in ln V), and the shape and atoms relaxed, the pressure changes by +3.21 and −2.84 GPa, which is a bulk modulus of 151 GPa. Each 1% of volume changes a by 0.44%, b by 0.28% and c by 0.28%.", "The r²SCAN gap changes by −13 meV when squeezed and by +18 meV when stretched, so dE/d ln V is 0.79 eV and dE/dP is −5.2 meV per GPa.", "The least direct gap changes by −16 meV when squeezed and by +23 meV when stretched, so its dE/d ln V is 0.97 eV and its dE/dP is −6.4 meV per GPa.", "A small strain leads to a lower energy, so the structure may be unstable, and these results are for it with its symmetry kept.", "A slope of under 1 eV in the volume is within the method's error, so even its sign is unsure."]}, "run_times": {"this_property": ["r²SCAN relaxation in a fixed cell, 6 runs (68 atoms, 48 k-points): from 49 s (3 steps) to 2.0 min (5 steps) on 16 vCPUs (Intel Xeon), summing to 9.1 min.", "r²SCAN single point with band energies, 3 runs (68 atoms, 16 k-points, bands at 14 k-points): 11 to 23 s each on 16 vCPUs, summing to 45 s.", "Together these used 2.6 vCPU-hours."]}}